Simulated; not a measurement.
{"kind": "a ferroelectric domain wall in a random alloy", "material": "Al₀.₀₈₃Ga₀.₉₁₇N", "phase": "wurtzite (P6₃mc), whose non-polar parent has flat hexagonal layers. That phase is assumed, and needn't be the stable one, nor switch in practice", "condition": "on its own relaxed lattice", "wall": "180° wall on (11-20), the armchair inversion boundary", "method": "Plane-wave PAW DFT at 0 K, with no applied field and no zero-point energy, in the DFT code, whose builds are named with the runs below. The main method is r²SCAN+rVV10, on whose forces the structures were relaxed. The periodic cell has 240 sites and two walls, and is 24 Å long. It holds one random arrangement (number 1), with the guests spread evenly over the planes, and its lattice is the single domain's, relaxed in the host's shape. The wall's energy is the mean of four walls, from two cells in which the domains have changed places, so that the alloy's local preference for either domain cancels. One wall was then put at four places, 1.6 Å apart, which climbing elastic bands join, with the wall held flat, so that all the rows of atoms in one plane reverse together. A wall that moves row by row meets lower barriers. The learned potential PET-MAD proposed starts and steps. It relaxed 6 shaken copies of each single domain, 11 of each place of the wall and several starting paths for each band, and DFT tried the lowest. A copy of a single domain in which a row had reversed wasn't counted, though in a rich alloy one can be lower. The values in r²SCAN, PBEsol, LDA and HSE06 are single points on the main method's structures, stretched as each one's lattice of the pure host is, which tend to agree better than separate relaxations would. In a rich alloy the pure host's stretch leaves the other methods under stress. The DFT code's energies are on a shifted 2×2×1 k-mesh, at a cutoff of 540 eV (510 in HSE06). Its search for lower electronic states was on for each of those points, which were closed shells, without spin.", "numerical_checks": "One arrangement in a small cell is only a sample. Along one series of AlScN the wall's energy strayed from a smooth trend by up to about 20%. Barriers hold only for the cell that is named, since in AlN eight lone defects' effects on one changed by 100% of their mean size, on average, in a cell of twice the area.", "series": ["The 180° wall on (11-20), the armchair inversion boundary, in AlN alloyed with Ga, in arrangement 1, changing the share of its Al that is replaced", "The 180° wall on (11-20), the armchair inversion boundary, in AlN with about 92% of its Al replaced, in arrangement 1, changing the guests"], "lab_check": "No measured barrier or binding energy was found, nor any directly measured wall energy, so those are unchecked. The main method met five of six marks on walls' structure and gap, which were set beforehand. At GaN's (10-10) wall one domain's Ga layers lie 7.5 pm along c from the other's N layers, against a measured 8 ± 1 (7% less), and the wall expands by 4.7 pm, against 0 ± 4, which is the miss (1.7% of the planes' spacing; Labat et al., doi:10.1021/acsnano.5b03857). That plane is lower than (11-20), as is seen. The gap there is unchanged within 0.4%, where luminescence suggests a fall of 0.55% (arXiv:1607.04036). That met its mark only barely, so small changes of a gap shouldn't be trusted. In GaN with 31% Sc, the steps between facing columns are 2% larger for the metals, and 15% smaller for N, than those imaged in a film that its authors modelled at that share (arXiv:2312.08645).", "wall_energy_mJ_per_m2": {"r²SCAN+rVV10": 390, "r²SCAN": 371, "PBEsol": 365, "LDA": 391, "HSE06": 364}, "mean_barrier_of_the_three_steps_in_both_directions_mJ_per_m2": {"r²SCAN+rVV10": 325, "r²SCAN": 324, "PBEsol": 306, "LDA": 323, "HSE06": 327}, "agreement": "The methods agree on the sign of the wall's energy, and span 7% of the largest value. The methods agree on the sign of the mean barrier to one step of the wall, and span 6% of the largest value.", "frame": "The wall lies in the xy plane, with the domain A above it and B below, and a step moves it upwards, so that B grows. From the non-polar parent, A's cations are shifted against its anions towards +x, and B's towards −x, and at a 90° wall both towards +z as well. A row is a line of atoms along x.", "steps": [{"band": 1, "cations_in_the_rows_that_reverse": {"Ga": 7, "Al": 1}, "barrier_upwards_and_downwards_eV": {"r²SCAN+rVV10": [2.364, 2.363], "r²SCAN": [2.368, 2.367], "PBEsol": [2.231, 2.23], "LDA": [2.314, 2.313], "HSE06": [2.376, 2.375]}}, {"band": 2, "cations_in_the_rows_that_reverse": {"Ga": 8}, "barrier_upwards_and_downwards_eV": {"r²SCAN+rVV10": [2.163, 2.163], "r²SCAN": [2.167, 2.167], "PBEsol": [2.068, 2.067], "LDA": [2.156, 2.156], "HSE06": [2.187, 2.187]}}, {"band": 3, "cations_in_the_rows_that_reverse": {"Ga": 7, "Al": 1}, "barrier_upwards_and_downwards_eV": {"r²SCAN+rVV10": [2.362, 2.364], "r²SCAN": [2.366, 2.368], "PBEsol": [2.231, 2.233], "LDA": [2.314, 2.316], "HSE06": [2.373, 2.376]}}], "in_r²SCAN+rVV10": {"lattice_Å": {"a": 3.17, "c": 5.16}, "shift_between_the_domains_as_a_share_of_the_pure_host's": 1.079, "wall's_area_in_the_cell_Å2": 113.3, "pure_host's_wall_energy_mJ_per_m2": 299, "bonds_and_charges": {"about": "An ion's neighbours are the counter-ions within 1.27 times the mean of its three shortest bonds.", "in_a_single_domain": {"Al": {"ions_by_number_of_neighbours": {"4": 10}, "shortest_mean_longest_bond_Å": [1.888, 1.892, 1.9], "least_and_most_Bader_charge": [2.5, 2.5]}, "Ga": {"ions_by_number_of_neighbours": {"4": 110}, "shortest_mean_longest_bond_Å": [1.936, 1.944, 1.96], "least_and_most_Bader_charge": [1.66, 1.67]}, "N": {"least_and_most_Bader_charge": [-2.07, -1.67]}}, "within_2.9_Å_of_the_walls": {"Al": {"ions_by_number_of_neighbours": {"4": 6}, "shortest_mean_longest_bond_Å": [1.86, 1.885, 1.909], "least_and_most_Bader_charge": [2.5, 2.5]}, "Ga": {"ions_by_number_of_neighbours": {"4": 58}, "shortest_mean_longest_bond_Å": [1.9, 1.938, 1.986], "least_and_most_Bader_charge": [1.66, 1.68]}, "N": {"least_and_most_Bader_charge": [-1.9, -1.67]}}}}, "gap_on_the_k-mesh,_which_misses_Γ,_in_a_single_domain_and_with_the_walls_eV": {"r²SCAN+rVV10": [3.31, 3.36], "HSE06": [4.18, 4.23]}, "structure_in_r²SCAN+rVV10": {"about": "The atoms within 2.9 Å of the plane where the domains were joined, in Å.", "cell": [[10.32, 0.0, 0.0], [0.0, 10.982, 0.0], [-0.004, 2.747, 23.884]], "atoms": ["Ga -0.299 4.490 -2.394", "Ga 2.295 6.314 -2.407", "N 0.349 6.315 -2.416", "N 2.942 4.491 -2.407", "Ga -0.295 9.980 -2.406", "Ga 2.294 0.821 -2.399", "N 0.351 0.821 -2.399", "N 2.943 9.980 -2.413", "Ga 4.881 4.486 -2.401", "Ga 7.458 6.311 -2.410", "N 5.518 6.311 -2.412", "N 8.077 4.471 -2.364", "Ga 4.885 9.976 -2.415", "Ga 7.460 0.822 -2.397", "N 5.519 0.819 -2.408", "N 8.079 9.961 -2.452", "Ga -0.268 1.769 -0.837", "Ga 2.317 3.549 -0.849", "N 0.348 3.569 -0.841", "N 2.931 1.749 -0.841", "Ga -0.259 7.256 -0.846", "Ga 2.319 9.042 -0.849", "N 0.340 9.064 -0.842", "N 2.923 7.237 -0.842", "Ga 4.904 1.763 -0.845", "Al 7.463 3.546 -0.843", "N 5.556 3.555 -0.858", "N 8.071 1.784 -0.838", "Ga 4.900 7.254 -0.852", "Ga 7.480 9.040 -0.861", "N 5.505 9.057 -0.845", "N 8.087 7.236 -0.846", "Ga 0.410 10.015 0.852", "Ga 2.984 0.810 0.858", "N -0.181 0.849 0.878", "N 2.386 9.985 0.844", "Ga 0.416 4.502 0.860", "Ga 2.999 6.289 0.852", "N -0.191 6.306 0.847", "N 2.390 4.490 0.847", "Ga 5.575 10.003 0.848", "Ga 8.156 0.813 0.850", "N 4.960 0.822 0.856", "N 7.553 9.988 0.834", "Ga 5.590 4.499 0.843", "Ga 8.155 6.280 0.846", "N 4.977 6.303 0.841", "N 7.576 4.462 0.806", "Ga 0.441 7.236 2.404", "Ga 3.020 9.060 2.403", "N -0.203 9.059 2.410", "N 2.382 7.235 2.412", "Al 0.432 1.743 2.406", "Ga 3.012 3.559 2.406", "N -0.184 3.522 2.413", "N 2.325 1.744 2.416", "Ga 5.600 7.232 2.405", "Ga 8.179 9.058 2.399", "N 4.961 9.060 2.413", "N 7.540 7.230 2.411", "Ga 5.598 1.741 2.417", "Ga 8.190 3.563 2.396", "N 4.954 3.563 2.403", "N 7.533 1.743 2.416"]}, "run_times": ["r²SCAN+rVV10 relaxation of the unit cell, with starts or steps proposed by the learned potential PET-MAD, and its Berry phases (4 atoms): 26 s on 8 vCPUs (AMD EPYC).", "r²SCAN+rVV10 relaxations and elastic bands of a clean wall in the DFT code, with starts or steps proposed by the learned potential PET-MAD (60 atoms): 322 s on 8 vCPUs (AMD EPYC).", "r²SCAN+rVV10 single points, with a search for lower electronic states (60 atoms): 61 s on 8 vCPUs (AMD EPYC).", "r²SCAN+rVV10 relaxations of the alloy's two single domains, in the DFT code, with starts or steps proposed by the learned potential PET-MAD (240 atoms): 423 s on 16 vCPUs (AMD EPYC).", "r²SCAN+rVV10 relaxations of the alloy with the wall at one place, in the DFT code, with starts or steps proposed by the learned potential PET-MAD, 5 runs (240 atoms): 345 to 539 s each on 16 vCPUs (AMD EPYC).", "r²SCAN+rVV10 elastic bands of one step of the wall, in the DFT code, with starts or steps proposed by the learned potential PET-MAD, 3 runs (240 atoms): 1,877 to 2,000 s each on 16 vCPUs (AMD EPYC).", "r²SCAN+rVV10 single points, with a search for lower electronic states (240 atoms): 771 s on 16 vCPUs (AMD EPYC).", "r²SCAN relaxation of the unit cell, with starts or steps proposed by the learned potential PET-MAD, and its Berry phases (4 atoms): 22 s on 8 vCPUs (AMD EPYC).", "r²SCAN single points, with a search for lower electronic states (240 atoms): 737 s on 16 vCPUs (AMD EPYC).", "PBEsol relaxation of the unit cell, with starts or steps proposed by the learned potential PET-MAD, and its Berry phases (4 atoms): 20 s on 8 vCPUs (AMD EPYC).", "PBEsol single points, with a search for lower electronic states (240 atoms): 489 s on 16 vCPUs (AMD EPYC).", "LDA relaxation of the unit cell, with starts or steps proposed by the learned potential PET-MAD, and its Berry phases (4 atoms): 17 s on 8 vCPUs (AMD EPYC).", "LDA single points, with a search for lower electronic states (240 atoms): 442 s on 16 vCPUs (AMD EPYC).", "HSE06 relaxation of the unit cell, with starts or steps proposed by the learned potential PET-MAD (4 atoms): 19 s on 8 vCPUs (AMD EPYC).", "HSE06 single points, with a search for lower electronic states (240 atoms): 249 s on one H200."]}